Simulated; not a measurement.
{"material": "amorphous SiO₂/largely crystalline HfO₂ with an oxide layer of 50% B and 50% Zr", "family": "dipole layers between amorphous silica and largely crystalline hafnia", "design": {"dopant": "B", "codopant": "Zr", "share": 50}, "added_cations_1e14_per_cm2": {"B": 3.63, "Zr": 3.63}, "method": "Learned potentials made this structure. NEP89 quenched the two films, and PET-MAD relaxed them, and then, with every mass set to 25 u, melted the middle of the stack at 5000 K, held it at 3200 K for 4.5 ps, cooled it to 1400 K in 9 ps and then to 100 K, and relaxed it. r²SCAN in our DFT code at 500 eV (PAW, Γ point, dipole correction) then relaxed it for up to 12 steps, towards 0.12 eV/Å. Atoms tagged 0 stayed where the potentials put them, and those tagged 2 moved as one body. The undoped stacks' and crystalline oxides' values were calculated beforehand in our DFT code, with the same PAW files. A threshold shift is the vacuum step of a blank, which is the same stack with a layer of HfO₂, less this stack's.", "check_against_measurements": {"summary": "This method missed its check against measured shifts twice. At first, against the stack with no layer, only three of La, Al, Y, Mg and Sc had the right sign, where four were asked. The blank was brought in after that, and Ti, Ta, Sr and three lanthanides were tried, the last with Y standing in for them in the melt. Differences between layers were then 0.32 V off (root mean square), where 0.25 was allowed and predicting no change gives 0.44. Against the blank, ten of the 11 shifts were too negative, and two of the three measured as positive weren't reproduced. The most negative shift was about twice the largest reported for it, and for the four new elements with negative measured shifts, differences were no better than predicting none. So the check supports a large change's direction, and not its size. Most measured doses are unknown, and two values are inferred from abstracts. The other elements, and the gap, thickness and energy, are unchecked.", "properties": {"threshold shift": {"bar": "missed, with differences between layers 0.32 V off, where 0.25 was allowed and predicting no change gives 0.44, and two of three measured positive shifts not reproduced", "least_change_taken_as_resolved": "0.75 V"}}}, "limits": "There is no silicon channel, gate metal or fixed charge, and the layer was put at the interface by hand. The potentials have no explicit long-range electrostatics. PET-MAD's energies favour large dipoles more than r²SCAN's do, so it probably exaggerates differences between layers. The slab's free faces can set its gap. The melt's height is fixed by an assumed volume for each oxide, which the added thickness mostly repeats.", "zero_of_the_shifts": "The blank only adds HfO₂ to HfO₂, which should shift nothing, yet its vacuum step lies 0.26 ± 0.05 V from that of the stack with no layer, for an unknown cause. So the zero of these shifts is unsure by about that much, and those from the blank were mostly more negative than the measured ones. This layer's mean shift is negative from the blank and positive from the stack with no layer, so the calculation doesn't show which way it moves a threshold.", "cells": 127, "threshold_shift_V": {"mean": -0.126, "standard_error": 0.064}, "added_thickness_angstrom": {"mean": 2.425, "standard_error": 0.026}, "slab_gap_r2SCAN_plus_HSE06_opening_eV": {"mean": 5.081, "standard_error": 0.041}, "energy_per_cation_from_crystalline_oxide_eV": {"mean": 0.202, "standard_error": 0.033}, "single_cells_shifts_V": [0.17, -0.54, -0.4, 0.04, 0.41, -1.69, 0.87, -0.81, -0.12, -0.56, -0.38, 0.14, -0.24, -0.97, 0.25, 0.08, -1.79, 0.14, 1.21, -0.44, -0.75, -0.17, -0.28, -0.72, 0.22, -0.14, -1.01, -2.77, 0.08, 0.86, -0.25, -0.16, -0.1, -0.57, 1.46, -0.57, -1.74, 0.8, -0.46, -0.35, 0.94, 0.92, -0.51, 0.06, -0.28, 1.02, -0.01, 0.8, -0.61, 0.28, 0.25, -0.23, -1.27, 0.75, 0.03, 1.23, -0.02, 0.8, 0.85, 0.05, -0.56, 0.4, -1.15, -0.44, -0.59, -0.41, 0.47, 0.1, -0.79, -0.4, -0.21, 0.46, 0.29, 0.41, 0.15, -0.26, 0.46, -0.13, -1.21, 0.01, 1.46, -0.14, 0.11, 0.42, -1.21, 0.14, -0.14, 0.8, -0.1, -0.0, -1.28, 0.12, 0.88, 1.14, 0.51, -0.83, 0.03, 0.63, 0.28, -0.63, -1.37, -0.97, 0.43, 0.35, 0.63, -0.87, -0.46, 0.93, -0.62, 0.46, -1.36, -0.29, 0.5, -1.7, 0.11, -0.67, -1.32, 0.03, -0.78, 0.01, -0.31, -0.23, -0.21, -0.34, -0.34, -0.35, 0.15], "report": "Means over 127 cells, each ± its standard error. Learned potentials melted, quenched and relaxed them, and r²SCAN relaxed their middles further.\nLeft out: 1 because an atom of the melt reached an outer face.\nThreshold shift from the blank: −0.13 ± 0.06 V. Single cells scatter by 0.73 V, with quartiles of −0.55, −0.12 and +0.32 V.\nThat is a dipole of −0.05 ± 0.02 D for each added cation, counted positive where the hafnia's side is positive.\nFrom the stack with no layer, the shift would be +0.14 ± 0.07 V. The check against measurements didn't settle which zero is better. The two zeros give opposite signs here.\nFormal ionic charges on the same atoms, with no electronic screening, would give −0.14 ± 0.28 V from the blank.\nIn 4 of the cells, HSE06 at fixed atoms moves the shift by −0.02 ± 0.01 V. That isn't included.\nNo measured shift was compared for B.\nNo measured shift was compared for Zr.\nB: effective coordination number 3.0, with B–O bonds of 1.37 Å. Of its oxygens, 27% also bind Si and 50% Hf. Its depths have a standard deviation of 1.9 Å.\nZr: effective coordination number 4.9, with Zr–O bonds of 2.06 Å. Of its oxygens, 27% also bind Si and 60% Hf. Its depths have a standard deviation of 1.6 Å.\nAgainst the stack with no layer, Si–O–Si bridges change by −0.8 ± 0.2 a cell, and oxygens on just one Si by +1.8 ± 0.4. Against the blank, whose HfO₂ itself opens about two bridges, they change by +1.2 ± 0.2 and −2.3 ± 0.4.\nThickness added to the stack with no layer: +2.42 ± 0.03 Å. The melt was held 2.36 Å taller, by an assumed 32.5 Å³ for each added cation with its oxygen, so this thickness mostly repeats an input.\nGap of the whole slab: 5.08 ± 0.04 eV, against 5.09 in the blank. It is r²SCAN's mean of 4.00 eV, plus the 1.08 eV that HSE06 adds in 4 of the cells.\nIn r²SCAN the highest filled state lies 95% on O, with 33% in the two unmelted outer layers. In r²SCAN the lowest empty state lies 39% on Hf, 38% on O, 21% on Zr, with 44% in the two unmelted outer layers. A state's shares are as our DFT code divides it among the atoms, and another division would give other shares.\nEnergy to take in a cation from B₂O₃ (space group 152, relaxed in r²SCAN in VASP) and ZrO₂ (space group 14, relaxed in r²SCAN in VASP): +0.20 ± 0.03 eV. It includes what the fast quench leaves in the glass.\nr²SCAN's root mean square force on the melted atoms was 0.16 eV/Å before it relaxed them. The largest force left in a cell has a median of 0.10 eV/Å, and is at most 2.02.", "run_times": ["melt and quench of 2 cells with the learned potential PET-MAD, 64 runs (166 atoms): 2,030 to 6,661 s each on 4 vCPUs (AMD EPYC, Intel Xeon).", "r²SCAN relaxation in our DFT code, 127 runs (166 atoms): 93 to 760 s each on 16 vCPUs (AMD EPYC, Intel Xeon).", "HSE06 single point in our DFT code, 4 runs (166 atoms): 392 to 608 s each on 16 vCPUs (AMD EPYC)."]}